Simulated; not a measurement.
{"formula": "Sb2TeSe2", "space_group": "R3m", "property": "point defect", "of": {"defect": "Se vacancy", "site": ["Se", "3a", 0, 0, 0.8258]}, "method": {"name": "HSE06 supercell at one k-point, with the atoms held where r²SCAN+rVV10 left them after a search in PBEsol, and corrected for its size", "program": "VASP 6.6.1, with our DFT code for the band gap and the permittivities, and pydefect 0.10.1 for the correction", "known_error": "Seven anion vacancies' levels were 0.5 eV from measured ones on average."}, "notes": ["The remaining notes are on the crystal's structure and ground state.", "The ground state's two gaps alone don't show whether spin–orbit coupling has inverted the bands.", "Without spin–orbit coupling, a narrow gap in r²SCAN+rVV10 of a compound of Sb, Te, Hg or Tl can be too wide as well as too narrow.", "With spin–orbit coupling a gap in r²SCAN+rVV10 is usually too narrow, unless the bands are inverted, so it needn't be nearer the real one than the gap without."], "caution": "Some of these results are doubtful; see the notes after them.", "structure": {"cell": {"a": 4.116, "c": 29.679}, "sites": [["Sb", "3a", 0, 0, 0], ["Sb", "3a", 0, 0, 0.2097], ["Te", "3a", 0, 0, 0.3928], ["Se", "3a", 0, 0, 0.6041], ["Se", "3a", 0, 0, 0.8258]], "relaxed_in": "r²SCAN+rVV10", "starting_structure": "a calculated one from the Materials Project"}, "values": {"host_band_gap_eV": 0.64, "stable_charges": null, "transition_levels": [{"charges": "+2/+1", "above_valence_band_eV": null, "below_conduction_band_eV": null}, {"charges": "+1/0", "above_valence_band_eV": null, "below_conduction_band_eV": null}]}, "ground_state": {"method": "r²SCAN+rVV10", "program": "our DFT code", "energy_above_hull_meV_per_atom": 9, "magnetic_order": "none"}, "notes_on_the_results": {"notes": ["Charges from +2 to 0 were calculated, in a supercell of 50 atoms whose images lie 10.9 Å apart. There, at one mean-value k-point, away from Γ, VASP relaxed eight defect structures with PBEsol, and then, with r²SCAN+rVV10, the best at each charge that the defect held. A relaxation stops, often at its first step in the second functional, once it is predicted to gain under 4 meV more in the first or 8 meV in the second, and that gain is counted. One that runs out of steps may have up to 50 meV left. The size correction (after Kumagai and Oba) uses a static permittivity of 21 to 189 by axis. Of two sites it is on the one that is lowest at a charge of +2, by 0.33 eV in PBEsol. Its other charges were started only there, and on another site its levels may differ.", "VASP then ran HSE06 on two of the defect's structures and on the perfect cell, with the atoms held. Those are the states that were stable in r²SCAN or might become so, and the hybrid hasn't tested any other charge. The valence-band top is the perfect cell's highest level, moved by r²SCAN's step from its k-point to the true top, and the gap of 0.6 eV is HSE06's by our DFT code. These values leave out spin–orbit coupling, which narrows the ground state's gap by 0.33 eV.", "As the Fermi level rises through the gap, the defect's charge seems to go from +2 to +1, then 0. (+2/+1) isn't settled: at a charge of +1, not every starting structure settled in the search for a distortion that traps its electron. (+1/0) isn't settled: at a charge of +1, not every starting structure settled in the search for a distortion that traps its electron. It isn't known whether the defect can turn negative.", "Counting from the valence-band top, the study from r²SCAN+rVV10's energies, in the same gap, has (+2/0) unsettled at 0.48 eV.", "At a charge of +2, its 3 nearest Sb (at first 2.81 Å away) move about 0.15 Å outwards.", "The study in r²SCAN has these doubts, which the hybrid hasn't tested. A separate search, for the crystal's doping limits, found this defect lower, with a formation energy at the valence-band top of 2.10 eV at a charge of −2, though perhaps on another site. So a stable charge or a level may be missing or wrong here.", "The remaining notes are on the crystal's structure and ground state.", "Learned potentials relaxed some other structures of this formula and put them higher, and DFT didn't calculate them, so one may still be lower."]}, "run_times": {"this_property": ["Our DFT code, r²SCAN single point, 2 runs (5 atoms): 7 s (100 k-points) and 10 s (338 k-points) on 4 vCPUs (AMD EPYC).", "Our DFT code, r²SCAN single point with band energies, 4 runs (5 atoms): from 7 s (144 k-points, bands at 4 k-points) to 17 s (200 k-points, bands at 104 k-points) on 4 vCPUs (AMD EPYC), summing to 45 s.", "Our DFT code, HSE06 single point with band energies (5 atoms, 121 k-points, bands at 8 k-points): 1.9 min on 16 vCPUs (AMD EPYC).", "Our DFT code, r²SCAN DFPT Γ-point phonons, permittivity and Born charges with their ground state (5 atoms, 338 k-points, 3,267-point k-mesh for the density and further k-points of its own for the field's response): 74 s on 16 vCPUs (AMD EPYC).", "pydefect, finite-size charge corrections, 7 runs: 2 to 5 s each on 4 vCPUs, summing to 19 s.", "Its runs, timed or not, include those on the perfect crystal, and the semilocal search for the defect's structures."]}}